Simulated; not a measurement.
{"formula": "I", "space_group": "Cmce", "property": "the band gap in LAK, TASK, mTASK or HLE17, semilocal stand-ins for a hybrid", "method": {"name": "a meta-GGA made for gaps, starting from the crystal as relaxed in r²SCAN+rVV10", "program": "VASP 6.6.1", "settings": {"functional": "TASK"}, "run_in": "TASK", "in_general": "Each meta-GGA is self-consistent on the ground state's structure and magnetic order, without spin–orbit coupling. In our tests against measured gaps, mean errors for s–p semiconductors and wide-gap insulators were: TASK +0.1 and −0.5 eV, mTASK +0.4 and +0.5, LAK −0.2 and −2.4, HLE17 −0.3 and −1.7, and r²SCAN −0.6 and −2.5. All were low for oxides with empty d shells, and TASK averaged −0.7 in oxides and fluorides. VASP gives the levels, and our own scripts find the band edges. Any check in GPAW calls Libxc through a wrapper of our own for LAK and HLE17, and makes some of its PAW files afresh."}, "values": {"band_gap_in_TASK_in_eV": 1.37, "excess_of_the_least_direct_gap_over_the_band_gap_in_TASK_in_eV": 0.2}, "structure": {"cell": {"a": 7.337, "b": 4.545, "c": 9.757}, "sites": [["I", "8f", 0, 0.1622, 0.1207]], "relaxed_in": "r²SCAN+rVV10", "starting_structure": "a measured one from the Crystallography Open Database"}, "notes_on_the_results": {"notes": ["Band gap in TASK, by VASP, on the structure that r²SCAN+rVV10 gave: 1.37 eV, indirect, from the zone-boundary point k = (0.5, 0.5, 0.5) to a point near k = (1, 0.06, 0). The least direct gap is 1.56 eV, at Γ. Here k is in the reciprocal axes of the conventional cell.", "Band gap in r²SCAN+rVV10 itself, by our DFT code in the ground state: 1.14 eV, indirect, from Γ to a point near k = (1, 0.11, 0)."]}, "run_times": {"this_calculation": ["VASP, TASK ground state and band-edge search (4 atoms, 60 k-points): 99 s on 16 vCPUs (AMD EPYC)."]}}